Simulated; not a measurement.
{"formula": "NaCa2InF8", "space_group": "Pmmm", "property": "relaxed structure and formation energy", "method": {"name": "r²SCAN", "program": "dft", "known_error": "On oxides and halides in our tests, it missed measured formation enthalpies by 0.07 eV per atom and volumes by 1% on average. Its competing phases and elements may have used any of our builds. Put on one zero, their energies agreed within 0.13 meV per atom in nine of ten, but about one magnetic run in fifty ended in another state."}, "notes": ["A learned potential took the relaxation's first steps, and DFT finished it. No distortion of lower symmetry was looked for, except any that an order of spins or orbitals brings, so the crystal may be unstable against one.", "The hull is built from a list of measured and predicted phases of these elements, in the same method. Most of those were relaxed by a learned potential and then loosely by DFT, which in a few left the potential's cell as it was.", "A label such as F1 counts that element's sites, in the structure's order.", "The formation energy is relative to bcc Na, fcc Ca, tetragonal In and F₂ molecules.", "Our list of phases has no other structure of this formula, so none was compared.", "The gap of a halide in r²SCAN is typically 25 to 35% too narrow, by our tests."], "structure": {"cell": {"a": 3.839, "b": 5.358, "c": 7.571}, "sites": [["Na", "1a", 0, 0, 0], ["Ca", "2t", 0.5, 0.5, 0.2387], ["In", "1c", 0, 0, 0.5], ["F", "2o", 0.5, 0.2556, 0], ["F", "2p", 0.5, 0.231, 0.5], ["F", "4u", 0, 0.2468, 0.2786]], "relaxed_in": "r²SCAN", "before_relaxation": {"source": "a calculated one from the Alexandria database", "space_group": "Pmmm", "cell": {"a": 3.906, "b": 5.441, "c": 7.678}, "sites": [["Na", "1a", 0, 0, 0], ["Ca", "2t", 0.5, 0.5, 0.2384], ["In", "1c", 0, 0, 0.5], ["F", "2o", 0.5, 0.2575, 0], ["F", "2p", 0.5, 0.2313, 0.5], ["F", "4u", 0, 0.2477, 0.2789]]}}, "values": {"formation_energy_eV_per_atom": -3.542, "energy_above_hull_meV_per_atom": 30, "cohesive_energy_eV_per_atom": 4.77, "band_gap_eV": 4.77, "gap_is_direct": true, "least_direct_gap_eV": 4.77, "density_g_per_cm3": 3.94, "volume_Å3_per_atom": 12.98, "magnetic_order": "none", "dimensions_of_bonding": 3, "is_polar": false, "nearest_neighbours_Å": {"In–F": 2.13, "Ca–F": 2.23, "Na–F": 2.36}, "neighbours": {"Na": "8 F (4 at 2.36 and 4 at 2.49 Å) [NaF₈ cube]", "Ca": "8 F (2 at 2.23, 4 at 2.37 and 2 at 2.45 Å) [CaF₈ cube]", "In": "8 F (4 at 2.13 and 4 at 2.28 Å) [InF₈ cube]", "F1": "2 Ca at 2.23 Å and 2 Na at 2.36 Å", "F2": "2 In at 2.28 Å and 2 Ca at 2.45 Å", "F3": "1 In at 2.13 Å, 2 Ca at 2.37 Å and 1 Na at 2.49 Å"}, "shortest_distances_of_other_pairs_Å": {"Ca–Ca": 3.62, "Na–Ca": 3.76, "Na–In": 3.79, "Na–Na": 3.84, "In–In": 3.84, "Ca–In": 3.84}, "lowest_mixture_of_other_formulas": [{"formula": "CaF2", "space_group": "Fm-3m", "share_of_atoms": 0.5, "formation_energy_eV_per_atom": -4.245, "structure_is_from": "the Materials Project"}, {"formula": "NaInF4", "space_group": "P2_1", "share_of_atoms": 0.5, "formation_energy_eV_per_atom": -2.9, "structure_is_from": "our own calculations"}], "energy_above_that_mixture_meV_per_atom": 30}, "notes_on_the_results": {"notes": ["Through its 8 F, Na shares edges with 2 Na, 8 Ca and 2 In. Through its 8 F, Ca shares edges with 4 Na, 4 Ca and 4 In. Through its 8 F, In shares edges with 2 Na, 8 Ca and 2 In.", "No moments survive from a start with parallel spins.", "The band gap is direct, at Γ. The valence bands are as high at the zone-boundary point k = (0, 0, 0.5), to within 0.01 eV. Here k is in the reciprocal axes of the conventional cell."]}, "run_times": {"relaxation_and_ground_state": ["The learned potential PET-MAD, first guess at the structure, which DFT may not use (12 atoms): 22 s on 4 vCPUs (AMD EPYC).", "r²SCAN single point, 2 runs (12 atoms): 13 s (240 k-points) and 18 s (60 k-points, spin-polarised) on 4 vCPUs (Intel Xeon).", "r²SCAN relaxation (12 atoms, 60 k-points, 5 steps): 12 s on 4 vCPUs (Intel Xeon).", "r²SCAN single point with band energies, 2 runs (12 atoms, 60 k-points): 9 s (bands at 8 k-points) and 25 s (bands at 88 k-points) on 4 vCPUs (Intel Xeon).", "Together these used 6.6 vCPU-minutes."]}}